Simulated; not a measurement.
{"formula": "CoIn3", "space_group": "P4_2/mnm", "property": "optical response and colour of a metal", "method": {"name": "r²SCAN", "program": "dft", "known_error": "In our tests on 21 metals, its reflectance near 633 nm missed the measured one by 4 percentage points in the median, but by 19 to 28 in copper, TiN and AuAl₂, and in an earlier test by 38 in VN."}, "notes": ["The spectrum is that of independent particles, without local fields or spin–orbit coupling. The free electrons' damping isn't calculated, but taken as 0.1 eV. The transitions between bands are smeared by 0.1 eV, and their lifetimes, which would smooth peaks and dips, are left out.", "A reflectance is a flat surface's at normal incidence, and the colour is that of its mirror reflection in daylight. They and ε are means over polarisations. The film is free-standing and has that mean ε, and the sunlight is AM1.5G. The sphere is far smaller than the wavelength, and a value for a range is a mean over photon energy.", "The lowest plasmon is taken as the first energy at which ε₁ rises through zero with an ε₂ under 2, or under 5 if that zero is sharp. The strongest peak of energy loss can lie far higher. Over 8 eV ε₁ often grazes zero, so the plasmon can be many eV wide, and another zero could have counted. Its energy hasn't been tested against measurement."], "caution": "The crystal's structure or ground state is in some doubt; see the notes after the results.", "structure": {"cell": {"a": 6.809, "c": 7.073}, "sites": [["Co", "4f", 0.1528, 0.1528, 0], ["In", "4c", 0, 0.5, 0], ["In", "8j", 0.3459, 0.3459, 0.258]], "relaxed_in": "r²SCAN", "starting_structure": "a measured one from the Crystallography Open Database"}, "values": {"unscreened_plasma_energy_of_free_electrons_eV": 2.25, "least_unscreened_plasma_energy_over_polarisations_eV": 2.17, "polarisation_of_plasmon_and_onset": "none, as they are those of the mean ε", "lowest_plasmon_eV": 12.13, "interband_onset_eV": null, "reflectance_percent": {"450 nm": 61, "550 nm": 54, "633 nm": 50, "650 nm": 50}, "permittivity_at_633_nm": {"ε1": 19, "ε2": 22}, "interband_ε2": {"0.5 eV": 54, "0.75 eV": 24, "1 eV": 15, "1.25 eV": 18, "1.5 eV": 19, "2 eV": 23, "3 eV": 37, "5 eV": 6.5}, "colour_CIELAB": {"L*": 78, "a*": 1, "b*": -7, "C*": 7}, "sunlight_absorbed_by_an_opaque_piece_percent": 46, "daylight_through_a_10_nm_film_percent": 15, "width_of_hyperbolic_range_eV": 0.0, "absorption_of_a_small_sphere_in_water_um2_per_um3": {"400 to 700 nm": 6.3, "700 to 1350 nm": 3.7}, "mean_interband_ε2_from_800_to_2500_nm": 22}, "ground_state": {"method": "r²SCAN", "program": "dft", "energy_above_hull_meV_per_atom": 0, "magnetic_order": "none"}, "notes_on_the_results": {"notes": ["The free electrons' plasma energy is 2.25 eV (2.2 across c and 2.4 along c). The mean ε₁ first rises through zero at 0.25 eV, but with an ε₂ of 111 that is too damped to count as a plasmon. The lowest zero that is sharp, or has little loss, is the plasmon at 12.13 eV.", "Up to 8 eV, the mean ε₂ of the transitions between bands has a local peak of 41 at 2.8 eV. It is already over 1 at 0.3 eV, the lowest energy that is looked at, so no onset is given. A clear window, in which it stays under 1 just above the plasmon, is looked for only where the plasmon lies under 5 eV.", "At 633 nm, depending on the polarisation, it reflects 52% across c and 47% along c, a contrast of 5 points.", "Between 0.5 and 5 eV, a small sphere of it in water absorbs with its most prominent peak at 0.99 eV, where its cross-section for each volume is 4.0 μm² per μm³ and ε is −0.14 + 15i for the polarisation that absorbs most. By 5 eV that cross-section has risen further, to 57. The sphere's plasmon needs ε₁ near −3.5 and a small ε₂.", "From 0.40 eV to 0.99 eV, ε₁ is negative for one polarisation and positive for another, and that is the widest of several such stretches. But to count as hyperbolic it has to be larger in size than ε₂ in both, and no such range is 0.05 eV wide. Within that stretch it comes nearest at 0.80 eV, where ε is 11 + 23i across c and −11 + 23i along c.", "The remaining notes are on the crystal's structure and ground state.", "Learned potentials relaxed some other structures of this formula and put them higher, and DFT didn't calculate them, so one may still be lower."]}, "run_times": {"this_property": ["r²SCAN single point with independent-particle optics (16 atoms, 192 k-points, 114 empty bands): 32 min on 16 vCPUs (AMD EPYC)."]}}